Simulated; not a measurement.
{"formula": "C10H16Cl2N4O8", "space_group": "P-1", "property": "spin–orbit splittings at the band edges", "method": {"name": "r²SCAN with spin–orbit coupling", "program": "dft", "known_error": "In our tests on 11 semiconductors with no atom heavier than tellurium, r²SCAN's split-off energies were typically 5% under the measured ones (in Carrier and Wei, arXiv:cond-mat/0403409), while its gaps are usually too narrow, and its spin splittings have had only one test against measurement (Sakano et al., arXiv:1205.3005)."}, "notes": ["The bands, and so the gap, were made self-consistent with spin–orbit coupling, with no atom moved.", "The crystal has an inversion, which with time reversal keeps every level twofold, so no band's spins are split.", "Coordinates of k are in the reciprocal axes of the conventional cell.", "The remaining notes are on the crystal's structure and ground state.", "In a crystal of molecules, the gap in r²SCAN+rVV10 was typically 35 to 45% narrower than by G₀W₀ in our tests."], "caution": "The crystal's structure or ground state is in some doubt; see the notes after the results.", "structure": {"cell": {"a": 5.174, "b": 7.522, "c": 9.574, "alpha": 94.16, "beta": 96.5, "gamma": 96.8}, "sites": [["C", "2i", 0.015, 0.2182, 0.4387], ["C", "2i", 0.1101, 0.2492, 0.0715], ["C", "2i", 0.1301, 0.0608, 0.0091], ["C", "2i", 0.1386, 0.1722, 0.326], ["C", "2i", 0.1578, 0.6547, 0.7444], ["H", "2i", -0.0339, 0.3113, 0.0059], ["H", "2i", 0.0425, 0.1854, 0.5464], ["H", "2i", 0.2021, 0.0765, 0.9071], ["H", "2i", 0.2784, 0.0004, 0.0743], ["H", "2i", 0.2719, 0.5723, 0.8081], ["H", "2i", 0.2925, 0.0889, 0.3168], ["H", "2i", 0.2975, 0.3339, 0.0786], ["H", "2i", 0.292, 0.6185, 0.5473], ["O", "2i", 0.1264, 0.7354, 0.2482], ["O", "2i", 0.4406, 0.1193, 0.686], ["O", "2i", 0.4442, 0.5808, 0.3685], ["O", "2i", 0.4743, 0.6427, 0.1317], ["N", "2i", 0.0271, 0.2524, 0.2132], ["N", "2i", 0.1677, 0.6745, 0.6079], ["Cl", "2i", 0.401, 0.7112, 0.2651]], "relaxed_in": "r²SCAN+rVV10", "starting_structure": "a measured one from the Crystallography Open Database"}, "values": {"r²SCAN_gap_without_the_coupling_eV": 5.06, "r²SCAN_gap_with_the_coupling_eV": 5.06, "valence_top_at": "zone-boundary point k = (−0.5, 0.5, 0.5)", "conduction_bottom_at": "near k = (0.33, −0.08, 0.17)", "valence_spin_splitting_meV": 0, "valence_spin_splitting_coefficient_α_eV_Å": 0, "conduction_spin_splitting_meV": 0, "conduction_spin_splitting_coefficient_α_eV_Å": 0}, "ground_state": {"method": "r²SCAN+rVV10", "program": "dft", "energy_above_hull_meV_per_atom": 593, "magnetic_order": "none"}, "notes_on_the_results": {"notes": ["Without the coupling, neither edge is a threefold level that lies clear of the other bands, so no split-off energy is given.", "The remaining notes are on the crystal's structure and ground state.", "Its volume ends 9% smaller and its cell's a ends 7% shorter than in the measured structure from which it began. The calculation leaves out thermal and zero-point expansion."]}, "run_times": {"this_property": ["r²SCAN single point, 2 runs (40 atoms): 6 s (30 k-points) and 11 s (105 k-points) on 16 vCPUs (AMD EPYC).", "r²SCAN single point with band energies, 2 runs (40 atoms, 30 k-points): 12 s (bands at 52 k-points) and 18 s (bands at 108 k-points) on 16 vCPUs (AMD EPYC).", "r²SCAN+SOC single point with band energies (40 atoms, 30 k-points, with a search for the band edges over many further k-points): 22 s on 16 vCPUs (AMD EPYC).", "Together these used 18 vCPU-minutes."]}}